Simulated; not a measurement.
{"material": "amorphous Si₀.₉B₀.₁O₀.₄₃N₁.₀₁ on 4H-SiC", "family": "amorphous insulators on GaN and silicon carbide", "design": {"channel": "4H-SiC", "host": "Si", "guest": "B", "share": 0.1, "nitrogen": 0.7}, "what": "one cell of amorphous Si₀.₉B₀.₁O₀.₄₃N₁.₀₁", "formula": "B5N53O22Si47", "method": "Quenched from the melt with the learned potential PET-MAD, which also gave the vibrations, and relaxed with its cell in r²SCAN (our DFT code). The gap with vibrations is from one snapshot, so its difference from the gap at rest is noisy. A gap is at Γ. It passes over one filled level for every 20 anions, and up to as many empty ones that are spread over fewer than ten atoms. The optical permittivity is from r²SCAN in VASP.", "check_against_measurements": {"summary": "Barriers for holes were compared with 18 photoemission values from three groups, mostly of simple oxides on GaN. A change of insulator within one group's values was 0.63 eV off, against 1.03 eV for predicting no change, but among the metal oxides alone it was hardly better than predicting no change. Barriers for electrons failed the same check (1.6 eV off, no better than no change), and oxynitrides, the interface's own dipole and the other properties are unchecked.", "properties": {"barrier for holes": {"bar": "missed, with an error in a change of 0.63 eV, where 0.5 was allowed and predicting no change gives 1.03", "least_change_taken_as_resolved": "0.65 eV"}}, "failed": {"barrier for electrons": "an error in a change of 1.63 eV, against a bar of 0.50 and 1.60 for predicting no change"}}, "known_limit": "Against 12 measured cases on GaN and SiC, ten of this method's conduction edges were within about 0.8 eV, as often high as low. MgO's was about 3 eV too low, and that of an oxide of Al and Ti 1.5 eV too high. So a change in the barrier for electrons between insulators was no better than predicting none.", "caveats": ["By our own rule, a cell is partly crystallised if its cations' strongest Bragg peak is over half a perfect crystal's. Glassy ones have 0.15 to 0.4 of it, and some lie between.", "The hybrid's gaps of these glasses can miss those of real films by about 2 eV either way. Silica's is 9.9 eV against a measured 8.9 (Afanas'ev and Stesmans, 2000), and MgO's barriers on GaN are 2.3 eV for holes and 0.1 for electrons, against a measured 1.2 and 2.8 (Supardan and colleagues, 2019)."], "quench_ps": 13.8, "partly_crystallised": false, "density_g_cm3": 2.556, "optical_permittivity_zz": 3.136, "gap_ev": {"r2scan": 3.7, "hse06": 4.601, "dielectric_dependent_pbe0": 5.962, "dielectric_dependent_pbe0_with_vibrations": 5.683}, "cations": {"B": {"anions_around": 3.0, "median_bond_angstrom": 1.444}, "Si": {"anions_around": 4.0, "median_bond_angstrom": 1.722}}, "largest_force_left_ev_angstrom": 0.038, "structure_from_learned_potential": {"lattice_angstrom": [[11.731, 0.0, 0.0], [0.0, 11.731, 0.0], [0.0, 0.0, 11.731]], "sites_fractional": [["B", 0.5182, 0.7533, 0.6494], ["N", 0.3848, 0.926, 0.8969], ["N", 0.3248, 0.5458, 0.6774], ["Si", 0.8704, 0.974, 0.8], ["Si", 0.5864, 0.7278, 0.83], ["Si", 0.7307, 0.52, 0.8355], ["N", 0.6886, 0.3049, 0.181], ["Si", 0.3537, 0.2453, 0.0676], ["O", 0.289, 0.5787, 0.4363], ["O", 0.7704, 0.9619, 0.2958], ["N", 0.1521, 0.9218, 0.8651], ["N", 0.2424, 0.8146, 0.458], ["Si", 0.7893, 0.1053, 0.5219], ["N", 0.9552, 0.9452, 0.9132], ["Si", 0.3206, 0.4971, 0.5422], ["N", 0.5276, 0.7456, 0.9617], ["B", 0.1346, 0.2506, 0.8076], ["N", 0.772, 0.4291, 0.9508], ["N", 0.6679, 0.7371, 0.3669], ["O", 0.2633, 0.7441, 0.8168], ["N", 0.6806, 0.0384, 0.606], ["Si", 0.199, 0.7943, 0.136], ["Si", 0.6384, 0.659, 0.2492], ["O", 0.1529, 0.9249, 0.1525], ["N", 0.3, 0.9079, 0.6709], ["N", 0.7257, 0.1439, 0.394], ["N", 0.5803, 0.3088, 0.3709], ["O", 0.4943, 0.6778, 0.252], ["Si", 0.0987, 0.1997, 0.0463], ["Si", 0.8953, 0.943, 0.3602], ["O", 0.4938, 0.9314, 0.1007], ["N", 0.6037, 0.8204, 0.718], ["Si", 0.46, 0.4417, 0.096], ["Si", 0.2791, 0.8802, 0.8074], ["Si", 0.9926, 0.5846, 0.8314], ["N", 0.925, 0.6675, 0.5836], ["Si", 0.9414, 0.2141, 0.7025], ["Si", 0.3698, 0.6765, 0.1899], ["O", 0.8614, 0.5445, 0.767], ["N", 0.8831, 0.7998, 0.3943], ["Si", 0.1984, 0.8834, 0.5671], ["O", 0.0446, 0.0943, 0.1183], ["N", 0.2391, 0.7083, 0.2503], ["Si", 0.33, 0.4081, 0.8568], ["Si", 0.0496, 0.8248, 0.9114], ["Si", 0.7064, 0.8977, 0.6468], ["N", 0.1695, 0.0386, 0.5636], ["N", 0.8934, 0.2651, 0.8236], ["Si", 0.9404, 0.5378, 0.6419], ["N", 0.4228, 0.0893, 0.5677], ["Si", 0.7812, 0.3054, 0.883], ["N", 0.8506, 0.2249, 0.5839], ["Si", 0.3333, 0.633, 0.7873], ["N", 0.3341, 0.7753, 0.0824], ["O", 0.9229, 0.4328, 0.5618], ["N", 0.9102, 0.0208, 0.4893], ["N", 0.5905, 0.4981, 0.0658], ["Si", 0.5807, 0.3275, 0.7567], ["N", 0.4223, 0.1342, 0.0031], ["Si", 0.4822, 0.5058, 0.691], ["N", 0.4505, 0.3885, 0.7849], ["B", 0.7632, 0.7842, 0.4194], ["N", 0.5658, 0.1099, 0.2218], ["N", 0.4847, 0.6564, 0.7443], ["N", 0.2106, 0.3463, 0.8098], ["Si", 0.5294, 0.0622, 0.0871], ["B", 0.0724, 0.621, 0.0321], ["O", 0.691, 0.5284, 0.2837], ["Si", 0.0285, 0.0068, 0.5863], ["Si", 0.7241, 0.4272, 0.0971], ["N", 0.3643, 0.5425, 0.134], ["N", 0.6933, 0.6461, 0.8876], ["Si", 0.5529, 0.2581, 0.2375], ["N", 0.2967, 0.5473, 0.8991], ["N", 0.0008, 0.7289, 0.8086], ["N", 0.0958, 0.7417, 0.0314], ["N", 0.127, 0.525, 0.0951], ["N", 0.8359, 0.3556, 0.3675], ["O", 0.7132, 0.8401, 0.5176], ["N", 0.6999, 0.7005, 0.131], ["N", 0.6517, 0.2508, 0.8624], ["N", 0.837, 0.868, 0.7078], ["O", 0.2135, 0.4039, 0.5617], ["Si", 0.6438, 0.106, 0.8701], ["Si", 0.8231, 0.3523, 0.5145], ["N", 0.5791, 0.2563, 0.628], ["Si", 0.5427, 0.112, 0.6368], ["Si", 0.1462, 0.3945, 0.6837], ["Si", 0.4063, 0.0677, 0.8651], ["O", 0.2236, 0.2177, 0.1043], ["N", 0.1076, 0.1671, 0.9012], ["N", 0.444, 0.3105, 0.1648], ["Si", 0.4341, 0.8458, 0.0085], ["Si", 0.0641, 0.0353, 0.8563], ["O", 0.6383, 0.0666, 0.0018], ["O", 0.0822, 0.657, 0.4077], ["N", 0.5297, 0.0813, 0.7873], ["O", 0.8891, 0.5761, 0.3739], ["N", 0.0609, 0.5132, 0.721], ["O", 0.9969, 0.9712, 0.2722], ["N", 0.4905, 0.7599, 0.5375], ["O", 0.5653, 0.9443, 0.3839], ["O", 0.7592, 0.045, 0.8281], ["Si", 0.6289, 0.6523, 0.0233], ["Si", 0.5702, 0.3532, 0.5118], ["O", 0.3049, 0.1054, 0.7759], ["N", 0.8644, 0.4656, 0.1548], ["Si", 0.7243, 0.2764, 0.3262], ["N", 0.344, 0.3769, 0.0008], ["Si", 0.9911, 0.4516, 0.0733], ["N", 0.0776, 0.2625, 0.6955], ["Si", 0.6517, 0.0352, 0.3221], ["Si", 0.2621, 0.5085, 0.0377], ["Si", 0.5749, 0.8194, 0.4455], ["B", 0.0651, 0.9967, 0.1816], ["N", 0.9745, 0.0637, 0.7242], ["N", 0.4683, 0.4545, 0.5489], ["O", 0.0231, 0.317, 0.0577], ["N", 0.6394, 0.4627, 0.7414], ["N", 0.9816, 0.5598, 0.9691], ["Si", 0.825, 0.4865, 0.2958], ["N", 0.0536, 0.8648, 0.6128], ["Si", 0.9533, 0.6804, 0.4363], ["O", 0.6992, 0.4102, 0.5297], ["Si", 0.9549, 0.7813, 0.6743], ["Si", 0.2163, 0.6948, 0.3954], ["Si", 0.3052, 0.0529, 0.6343]]}, "structure_after_r2scan": {"lattice_angstrom": [[11.575, 0.121, 0.093], [0.121, 11.907, 0.32], [0.093, 0.32, 11.644]], "sites_fractional": [["B", 0.5173, 0.7539, 0.6509], ["N", 0.3849, 0.9308, 0.8982], ["N", 0.3277, 0.556, 0.6756], ["Si", 0.8694, 0.9697, 0.7966], ["Si", 0.5863, 0.7259, 0.832], ["Si", 0.73, 0.516, 0.8367], ["N", 0.6904, 0.3042, 0.1839], ["Si", 0.352, 0.2451, 0.0708], ["O", 0.2949, 0.5859, 0.4345], ["O", 0.7741, 0.9699, 0.2959], ["N", 0.1527, 0.917, 0.8611], ["N", 0.2467, 0.8186, 0.4524], ["Si", 0.7914, 0.1068, 0.5211], ["N", 0.9527, 0.9366, 0.9116], ["Si", 0.3247, 0.5043, 0.5443], ["N", 0.5333, 0.7503, 0.9649], ["B", 0.1355, 0.2454, 0.8069], ["N", 0.7729, 0.4204, 0.951], ["N", 0.6654, 0.7449, 0.364], ["O", 0.2732, 0.748, 0.822], ["N", 0.6806, 0.0397, 0.6045], ["Si", 0.1944, 0.7896, 0.1295], ["Si", 0.6379, 0.6618, 0.2537], ["O", 0.145, 0.9186, 0.1377], ["N", 0.307, 0.9102, 0.6669], ["N", 0.7275, 0.1464, 0.3923], ["N", 0.5787, 0.3102, 0.3727], ["O", 0.4917, 0.6734, 0.251], ["Si", 0.095, 0.1966, 0.0437], ["Si", 0.8981, 0.9452, 0.363], ["O", 0.4889, 0.931, 0.1052], ["N", 0.602, 0.8191, 0.7162], ["Si", 0.4594, 0.4411, 0.0979], ["Si", 0.285, 0.8824, 0.8065], ["Si", 0.9955, 0.5837, 0.8289], ["N", 0.9208, 0.6689, 0.5828], ["Si", 0.9432, 0.2109, 0.7], ["Si", 0.3671, 0.6722, 0.1882], ["O", 0.8607, 0.5453, 0.7679], ["N", 0.8825, 0.8022, 0.3908], ["Si", 0.2058, 0.8858, 0.5622], ["O", 0.0379, 0.0923, 0.1176], ["N", 0.2344, 0.7062, 0.2489], ["Si", 0.3234, 0.4092, 0.8577], ["Si", 0.0497, 0.8188, 0.9067], ["Si", 0.7054, 0.8987, 0.6437], ["N", 0.1728, 0.0399, 0.5581], ["N", 0.8921, 0.259, 0.8206], ["Si", 0.9371, 0.5376, 0.6416], ["N", 0.4261, 0.0983, 0.5658], ["Si", 0.7812, 0.3002, 0.885], ["N", 0.8528, 0.2234, 0.5807], ["Si", 0.3325, 0.6344, 0.788], ["N", 0.3328, 0.7731, 0.078], ["O", 0.9181, 0.435, 0.5656], ["N", 0.9116, 0.0206, 0.489], ["N", 0.5922, 0.4985, 0.0717], ["Si", 0.5794, 0.3282, 0.7597], ["N", 0.4198, 0.1362, 0.0038], ["Si", 0.4854, 0.5107, 0.6923], ["N", 0.4494, 0.3935, 0.7889], ["B", 0.7616, 0.7883, 0.4152], ["N", 0.5651, 0.1114, 0.2214], ["N", 0.4865, 0.6549, 0.7503], ["N", 0.2089, 0.3415, 0.8117], ["Si", 0.5266, 0.0604, 0.0906], ["B", 0.069, 0.616, 0.0341], ["O", 0.6893, 0.5338, 0.2975], ["Si", 0.0315, 0.0071, 0.5838], ["Si", 0.7259, 0.4224, 0.0966], ["N", 0.3625, 0.5423, 0.132], ["N", 0.6928, 0.639, 0.8891], ["Si", 0.5528, 0.2561, 0.2411], ["N", 0.2837, 0.545, 0.8965], ["N", 0.005, 0.726, 0.8042], ["N", 0.0938, 0.7338, 0.0297], ["N", 0.1223, 0.5181, 0.1027], ["N", 0.8378, 0.359, 0.3684], ["O", 0.7114, 0.8417, 0.5154], ["N", 0.7044, 0.6963, 0.1319], ["N", 0.6507, 0.2482, 0.8669], ["N", 0.8379, 0.8688, 0.7047], ["O", 0.2197, 0.4107, 0.5642], ["Si", 0.6442, 0.1049, 0.8722], ["Si", 0.824, 0.3539, 0.5154], ["N", 0.5776, 0.2595, 0.6323], ["Si", 0.544, 0.1171, 0.6381], ["Si", 0.1451, 0.3927, 0.6836], ["Si", 0.403, 0.071, 0.8654], ["O", 0.2194, 0.2142, 0.1038], ["N", 0.1052, 0.16, 0.901], ["N", 0.4418, 0.3077, 0.1664], ["Si", 0.4364, 0.8484, 0.011], ["Si", 0.0629, 0.0303, 0.8573], ["O", 0.6394, 0.0608, 0.0056], ["O", 0.0853, 0.6616, 0.4189], ["N", 0.5299, 0.0848, 0.7896], ["O", 0.8962, 0.5797, 0.3661], ["N", 0.0602, 0.5104, 0.7186], ["O", 0.0072, 0.9676, 0.279], ["N", 0.4881, 0.7587, 0.5393], ["O", 0.5643, 0.9505, 0.3863], ["O", 0.7591, 0.0439, 0.8254], ["Si", 0.6322, 0.6502, 0.0274], ["Si", 0.5687, 0.3563, 0.5123], ["O", 0.3005, 0.1041, 0.7712], ["N", 0.861, 0.4646, 0.1552], ["Si", 0.7268, 0.2812, 0.3286], ["N", 0.3402, 0.3782, 0.0043], ["Si", 0.9899, 0.4471, 0.0747], ["N", 0.0802, 0.2621, 0.6928], ["Si", 0.6534, 0.0407, 0.3241], ["Si", 0.2581, 0.5058, 0.0412], ["Si", 0.5723, 0.8234, 0.4463], ["B", 0.0637, 0.9924, 0.1782], ["N", 0.9767, 0.0615, 0.7218], ["N", 0.4709, 0.4605, 0.5505], ["O", 0.019, 0.3145, 0.0534], ["N", 0.641, 0.4618, 0.7423], ["N", 0.9831, 0.5566, 0.9677], ["Si", 0.8251, 0.492, 0.2968], ["N", 0.0581, 0.8654, 0.6084], ["Si", 0.9519, 0.6809, 0.434], ["O", 0.6978, 0.4109, 0.5288], ["Si", 0.9568, 0.7807, 0.669], ["Si", 0.2184, 0.7011, 0.3959], ["Si", 0.307, 0.0553, 0.63]]}, "run_times": ["r²SCAN and HSE06 on the channel's crystal in our DFT code (8 atoms): 8 s on 16 vCPUs (Intel Xeon).", "melt, quench and vibrations of the glass with PET-MAD, 6 runs (127 atoms): 2,430 to 2,977 s each on 4 vCPUs (AMD EPYC).", "r²SCAN relaxation of the glass in our DFT code, 5 runs (127 atoms): 113 to 867 s each on 16 vCPUs (AMD EPYC, Intel Xeon).", "levels of the glass in our DFT code, once with HSE06 and twice with dielectric-dependent PBE0, 5 runs (127 atoms): 139 to 190 s each on 16 vCPUs (AMD EPYC).", "r²SCAN relaxation of the glass in our DFT code, with no result: 272 s on 16 vCPUs (AMD EPYC).", "melt and quench of the insulator on the channel with PET-MAD, 10 runs (299 atoms): 1,435 to 1,891 s each on 16 vCPUs (AMD EPYC, Intel Xeon).", "r²SCAN relaxation of the stack in our DFT code, 10 runs (395 atoms): 134 to 508 s each on 16 vCPUs (AMD EPYC, Intel Xeon)."]}